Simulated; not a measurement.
{"formula": "Y2PdAgGa4", "space_group": "Amm2", "property": "optical response and colour of a metal", "method": {"name": "r²SCAN", "program": "dft", "known_error": "In our tests on 21 metals, its reflectance near 633 nm missed the measured one by 4 percentage points in the median, but by 19 to 28 in copper, TiN and AuAl₂, and in an earlier test by 38 in VN."}, "notes": ["The spectrum is that of independent particles, without local fields or spin–orbit coupling. The free electrons' damping isn't calculated, but taken as 0.1 eV. The transitions between bands are smeared by 0.1 eV, and their lifetimes, which would smooth peaks and dips, are left out.", "A reflectance is a flat surface's at normal incidence, and the colour is that of its mirror reflection in daylight. They and ε are means over polarisations. The film is free-standing and has that mean ε, and the sunlight is AM1.5G. The sphere is far smaller than the wavelength, and a value for a range is a mean over photon energy. The dip is the lowest clear local minimum from 390 to 750 nm, and its place is only rough.", "The lowest plasmon is taken as the first energy at which ε₁ rises through zero with an ε₂ under 2, or under 5 if that zero is sharp. The strongest peak of energy loss can lie far higher. Over 8 eV ε₁ often grazes zero, so the plasmon can be many eV wide, and another zero could have counted. Its energy hasn't been tested against measurement."], "structure": {"cell": {"a": 6.561, "b": 4.476, "c": 10.208}, "sites": [["Y", "2a", 0, 0, 0], ["Y", "2b", 0.5, 0, 0.1826], ["Pd", "2a", 0, 0, 0.2911], ["Ag", "2b", 0.5, 0, 0.889], ["Ga", "4c", 0.193, 0, 0.7123], ["Ga", "4c", 0.2999, 0, 0.4677]], "relaxed_in": "r²SCAN", "starting_structure": "a calculated one from the Open Quantum Materials Database"}, "values": {"unscreened_plasma_energy_of_free_electrons_eV": 3.48, "least_unscreened_plasma_energy_over_polarisations_eV": 2.98, "polarisation_of_plasmon_and_onset": "along c", "lowest_plasmon_eV": 13.68, "interband_onset_eV": null, "reflectance_percent": {"450 nm": 50, "550 nm": 54, "633 nm": 54, "650 nm": 55}, "permittivity_at_633_nm": {"ε1": -0.31, "ε2": 19}, "dip_in_reflectance": {"wavelength_nm": 410, "reflectance_percent": 46}, "interband_ε2": {"0.5 eV": 41, "0.75 eV": 38, "1 eV": 41, "1.25 eV": 28, "1.5 eV": 27, "2 eV": 19, "3 eV": 13, "5 eV": 8.3}, "plasmonic_quality_−ε1/ε2_at_633_nm": 0.02, "colour_CIELAB": {"L*": 78, "a*": -1, "b*": 4, "C*": 4}, "sunlight_absorbed_by_an_opaque_piece_percent": 43, "daylight_through_a_10_nm_film_percent": 24, "width_of_hyperbolic_range_eV": 0.0, "absorption_of_a_small_sphere_in_water_um2_per_um3": {"400 to 700 nm": 15, "700 to 1350 nm": 4.8}, "mean_interband_ε2_from_800_to_2500_nm": 35}, "ground_state": {"method": "r²SCAN", "program": "dft", "energy_above_hull_meV_per_atom": 31, "magnetic_order": "none"}, "notes_on_the_results": {"notes": ["The free electrons' plasma energy is 3.48 eV (3.0 along a, 3.6 along b and 3.8 along c). The plasmon is given for light polarised along c, where the crystal conducts best. That polarisation's ε₁ first rises through zero at 0.62 eV, but with an ε₂ of 38 that is too damped to count as a plasmon. The lowest zero that is sharp, or has little loss, is the plasmon at 13.68 eV.", "For light polarised along c, the ε₂ of the transitions between bands is already over 1 at 0.3 eV, the lowest energy that is looked at, so no onset is given. A clear window, in which it stays under 1 just above the plasmon, is looked for only where the plasmon lies under 5 eV.", "At 633 nm, by axis, ε is −4.4 + 19i along a, 7.7 + 18i along b and −4.2 + 22i along c. Depending on the polarisation, it reflects 58% along a, 47% along b and 59% along c, a contrast of 12 points.", "The absorption of a small sphere of it in water has no strong, clear peak between 0.5 and 5 eV, but rises to 65 μm² per μm³ by 5 eV. The sphere's plasmon needs ε₁ near −3.5 and a small ε₂.", "From 1.46 eV to 4.26 eV, ε₁ is negative for one polarisation and positive for another, and that is the widest of several such stretches. But to count as hyperbolic it has to be larger in size than ε₂ in both, and no such range is 0.05 eV wide. Within that stretch it comes nearest at 1.84 eV, where ε is −6.6 + 22i along a, 6.8 + 18i along b and −5.6 + 25i along c."]}, "run_times": {"this_property": ["r²SCAN single point with independent-particle optics (8 atoms, 480 k-points, 240-point k-mesh for the optics, 116 bands, k·p interpolation between the k-points): 1.9 min on 4 vCPUs (AMD EPYC)."]}}